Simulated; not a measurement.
{"formula": "Sr2MnGaO5", "space_group": "Fmmm", "property": "band gap and magnetic moments under pressure", "method": {"name": "r²SCAN+U (U = 1.7 eV on Mn), from cells of slightly less and more volume with the shape and atoms relaxed, at 0 K", "program": "dft", "known_error": "In our tests of r²SCAN on nine mostly stiff crystals without moments, the gap's dE/d ln V was on average 1.0 eV from the measured one and its dE/dP 7 meV per GPa, though a soft crystal's error per GPa can be many times that, and those tests say nothing of a magnet's slopes."}, "notes": ["The remaining notes are on the crystal's structure and ground state.", "The crystal lies 21 meV per atom above another structure of this formula, a measured one (COD 1525541) in space group Ima2.", "In our tests on oxides, the gap in r²SCAN with a U missed measured ones by 0.5 eV on average, and was about as often too wide as too narrow.", "r²SCAN+U can choose the wrong magnetic order, or give one to a crystal that really has none."], "structure": {"cell": {"a": 7.605, "b": 7.694, "c": 16.49}, "sites": [["Sr", "16m", 0, 0.2384, 0.1385], ["Mn", "8d", 0.25, 0, 0.25], ["Ga", "8g", 0.3174, 0, 0], ["O", "8f", 0.25, 0.25, 0.25], ["O", "8h", 0, 0.3276, 0], ["O", "8i", 0, 0, 0.2547], ["O", "16n", 0.2301, 0, 0.1037]], "relaxed_in": "r²SCAN+U (U = 1.7 eV on Mn)", "starting_structure": "a calculated one from the Materials Project"}, "values": {"gap_slope_with_pressure_meV_per_GPa": 27.5, "gap_slope_with_log_volume_eV": -3.31, "least_direct_gap_slope_with_log_volume_eV": -6.38, "log_moment_slope_with_log_volume": 0.25, "hydrostatic_bulk_modulus_GPa": 121}, "ground_state": {"method": "r²SCAN+U", "program": "dft", "energy_above_hull_meV_per_atom": 21, "band_gap_eV": 1.57, "magnetic_order": "antiferromagnetic"}, "notes_on_the_results": {"notes": ["With 2% less and more volume (steps of 0.02 in ln V), and the shape and atoms relaxed, in the same magnetic order, the pressure changes by +2.52 and −2.30 GPa, which is a bulk modulus of 121 GPa. Each 1% of volume changes a by 0.33%, b by 0.39% and c by 0.28%.", "The r²SCAN+U gap changes by +64 meV when squeezed and by −69 meV when stretched, so dE/d ln V is −3.31 eV and dE/dP is 27.5 meV per GPa.", "The least direct gap changes by +129 meV when squeezed and by −126 meV when stretched, so its dE/d ln V is −6.38 eV and its dE/dP is 52.9 meV per GPa.", "The integral of the spin density's size, which is 0.45 μB per atom, changes by −0.49% when squeezed and by +0.51% when stretched, so d ln m/d ln V is 0.25.", "The remaining notes are on the crystal's structure and ground state.", "The crystal's relaxation began in space group C2/m with 18 atoms in the primitive cell, and ended within 0.03 Å of the higher symmetry of space group Fmmm."]}, "run_times": {"this_property": ["r²SCAN+U relaxation in a fixed cell, 8 runs (18 atoms, 147 k-points, spin-polarised): from 21 s (1 step) to 45 s (5 steps) on 16 vCPUs, summing to 4.0 min.", "r²SCAN+U single point with band energies, 3 runs (18 atoms, 147 k-points, spin-polarised): from 16 s (bands at 28 k-points) to 22 s (bands at 48 k-points) on 16 vCPUs (AMD EPYC), summing to 56 s.", "Together these used 79 vCPU-minutes."]}}